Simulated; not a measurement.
{"formula": "MgHPO3·6H2O", "space_group": "R3", "property": "band gap", "method": {"name": "HSE06, without phonons or spin–orbit coupling, but for the values that name the coupling", "program": "dft", "known_error": "In our tests on crystals of molecules or rare-gas atoms, HSE06's gap was 2 to 4.6 eV narrower than our G₀W₀'s and 3.8 narrower than one measured band gap, though 0.3 above one edge of absorption."}, "notes": ["Coordinates of k are in the reciprocal axes of the conventional cell."], "structure": {"cell": {"a": 8.762, "c": 8.992}, "sites": [["Mg", "3a", 0, 0, 0.0027], ["H", "3a", 0, 0, 0.3623], ["H", "9b", 0.0317, 0.4618, 0.8362], ["H", "9b", 0.0786, 0.7312, 0.5519], ["H", "9b", 0.1462, 0.3678, 0.8304], ["H", "9b", 0.1731, 0.695, 0.4209], ["P", "3a", 0, 0, 0.5182], ["O", "9b", -0.0032, 0.1957, 0.1256], ["O", "9b", 0.1423, 0.6672, 0.5277], ["O", "9b", 0.1868, 0.1325, 0.5708]], "relaxed_in": "r²SCAN+rVV10", "starting_structure": "a measured one from the Crystallography Open Database"}, "values": {"band_gap_eV": 7.55, "gap_type": "indirect", "valence_top_at": "zone-boundary point k = (0, 1, 0.5)", "conduction_bottom_at": "Γ", "least_direct_gap_eV": 7.64, "least_direct_gap_at": "Γ", "band_gap_with_spin_orbit_eV": 7.55}, "ground_state": {"method": "r²SCAN+rVV10", "program": "dft", "energy_above_hull_meV_per_atom": 7, "band_gap_eV": 6.27, "magnetic_order": "none"}, "notes_on_the_results": {"notes": ["Spin–orbit coupling doesn't change the gap in r²SCAN on this structure, and so is taken not to change HSE06's."]}, "run_times": {"this_property": ["HSE06 single point with band energies (24 atoms, 54 k-points, bands at 2 k-points): 21 s on 16 vCPUs (AMD EPYC).", "r²SCAN single point (24 atoms, 54 k-points): 9 s on 4 vCPUs (AMD EPYC).", "r²SCAN single point (24 atoms, 250 k-points): 8 s on 16 vCPUs (AMD EPYC).", "r²SCAN single point with band energies (24 atoms, 54 k-points, bands at 70 k-points): 9 s on 16 vCPUs (AMD EPYC).", "r²SCAN single point with band energies (24 atoms, 54 k-points, bands at 13 k-points): 10 s on 4 vCPUs (AMD EPYC).", "r²SCAN+SOC single point with band energies (24 atoms, 54 k-points, with a search for the band edges over many further k-points): 19 s on 16 vCPUs (AMD EPYC).", "Together these used 16 vCPU-minutes.", "Of these, the runs added for a study of the band edges with spin–orbit coupling (methods run: r²SCAN, r²SCAN+SOC) used 11 vCPU-minutes.", "A calculation may also rest on runs that weren't added for it."]}}